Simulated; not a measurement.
{"film": "amorphous InGaZnO₄", "defect": "two H in an oxygen vacancy", "method": "Plane-wave PAW DFT in VASP 6.6.1, with the potentials In_d, Ga_d_GW, Zn, O and H, at 450 eV, in a periodic amorphous cell of about 72 metal atoms, made self-consistent at the one k-point (¼, ¼, ¼). Each run begins with a rough one in PBEsol, which in a charged cell gives a BRMIX warning, as it starts from neutral atoms. Every run is a single point at a structure that r²SCAN relaxed in our DFT code, in a cell that a learned potential had quenched. A defect's structure is a minimum from a search about one site. It needn't be the lowest there, nor its charge the stable one. The cell has one defect for about 100 O, and a uniform background cancels any charge. Its O are matched to the perfect film's by the least movement, which also names any vacant site, and a distance from the defect is from the nearest of that site and its H. r²SCAN and LAK are meta-GGAs, and HSE06 is a screened hybrid. A shift is a core electron's binding energy, as XPS sees it, less its element's mean in the perfect cell. An initial-state shift has no hole, and is that of the depth of r²SCAN's 1s level, for the metals too. A shift with the hole comes from the cost in total energy of taking an electron from one atom's O 1s, In 3d, Ga 2p or Zn 2p shell and out of the cell, while the valence electrons relax, without spin, and the atoms and the other core electrons are held. That cost less the 1s level's depth is set against its mean over eight O, or two atoms of that metal, drawn at random from the perfect cell, and the difference is added to the initial-state shift. A defect's cell is aligned with the perfect one on the levels of the half of the atoms that lie furthest from the defect. The atoms described are any hydroxyl's O, the nearest metal to any H on metal and, where electrons are trapped, the nearby metal or pair of metals whose spheres gain most s electrons in r²SCAN. Beside an H, those must also match the metals that hold the electrons in our DFT code. If that leaves no O or no metal, the most changed one is added, which is that within 4 Å whose 1s level the defect moves most, up or down. In, Ga and Zn count as bonded to O within 2.65, 2.35 and 2.5 Å, and to H within 2.45, 2.2 and 2.25, and H to O within 1.3.", "film's_making": "The film is modelled by 8 cubic, periodic and stoichiometric cells of 168 atoms, with no surface and no hydrogen of their own. A learned potential cooled each from a melt, at 10 K/ps from 1,900 to 700 K, at no pressure. r²SCAN relaxed the cells to zero pressure, though a cube keeps a shear stress of about 1 GPa, and aged them: it put a vacancy (neutral, and +2) or a proton at each O, or a hydride beside each metal atom, relaxed, undid that and relaxed again, and kept any form that was over 0.04 eV lower with no O–O or metal–metal bond. A wider search can still find lower ones. A sputtered or ALD film isn't made so, and its structure may differ.", "known_errors": "An initial-state shift can have the wrong sign beside a defect: in our first 450 or so defects, r²SCAN's hole added 0.4 to 1.0 eV at a hydroxyl, and took 0.3 to 1.0 eV from a metal with trapped electrons, 0.2 ± 0.1 from a hydride's metal and 0.1 ± 0.2 from an O beside a vacancy. Beside a charged defect that was alone, with no free carriers, the shifts would be roughly 0.2 eV higher for each positive charge and lower for each negative one, which can be 100% of them, and that isn't added. The few drawn atoms leave the zero of the shifts with a hole unsure by about 0.04 eV, or 8% of a shift of 0.5 eV. In five defects' cells, a cutoff of 600 eV or four k-points moved r²SCAN's shifts by at most 0.01 eV, or 2% of their mean size. Between gases, such shifts were within about 5% of those of PySCF with all electrons, though each metal had only two or three gases. No larger cell was tried, and no second code has repeated a film.", "lab_check": "Against hydroxyls' measured O 1s shifts in eight crystalline hydroxides and oxyhydroxides, r²SCAN's were 14% (0.16 eV) off on average, mostly too small, which passes our bar of 25%. LAK's and HSE06's were 12% off. In amorphous InGaZnO₄, ZnGa₂O₄ and ZnAl₂O₄, seven separations of O 1s from a metal's line, less the same in that metal's own oxide, were 92% (0.23 eV) off in r²SCAN, which misses that bar, though the sources themselves scatter by 0.1 to 0.3 eV. The shifts of metal–metal bonds in GaSe and InSe had the right sign and were 33% too small, but are too few for a test. No shift at a vacancy or a hydride was checked.", "series": "XPS shifts: pairs of H in oxygen vacancies in amorphous InGaZnO₄", "cell": {"name": "cell 5, site 92", "atoms_with_no_defect": "In24 Ga24 Zn24 O96", "side_Å": 12.84, "film's_density_g/cm³": 5.84}, "charge": "+2", "hydrogen_is": "one H on metal and a hydroxyl", "metals_about_the_vacant_site_in_the_perfect_film": "In3Ga", "atoms_within_4_Å_of_the_defect_or_described_below,_by_their_numbers_in_this_cell,_xyz_in_Å": "the vacant site: -0.07 -0.01 -0.15; H 167: 0.00 0.00 0.00; H 168: -0.43 -2.97 1.90; O 135: -0.20 -2.01 1.99; O 163: -1.35 -4.21 1.04; In 12: 0.14 1.40 1.34; In 4: -1.81 -1.13 0.65; Ga 32: 1.23 -1.17 -1.67; In 23: -1.24 1.31 -1.72; O 76: -0.03 -0.17 -2.64; Zn 61: -2.80 -3.78 2.26; Ga 31: 0.16 -1.23 3.65; O 152: -2.73 0.29 -0.65; O 165: -1.77 0.59 2.03; Zn 53: 2.08 -3.37 0.79; O 105: -1.26 2.52 0.06; O 97: 0.24 -4.69 4.06; O 77: 0.87 -2.68 -0.69; O 117: 2.54 0.13 -1.42; O 155: 1.42 -5.24 1.58; Zn 66: -0.82 -3.89 -0.90; O 98: -3.21 -1.82 2.09; O 154: 2.11 2.23 0.57; O 142: 1.12 0.24 2.93; In 16: -0.55 -6.09 1.28; Ga 47: 2.37 1.98 -1.31; O 146: 0.72 2.71 -1.94; O 85: -2.29 -2.48 -0.98; O 72: 1.66 -1.87 4.55; O 119: -1.24 -0.87 4.70; O 81: -3.00 -4.42 4.07; Zn 58: -2.96 1.91 1.13; Zn 70: -2.70 -0.51 3.48; Ga 33: 1.68 -5.61 3.43; Zn 68: -1.49 -5.63 4.34; O 122: 3.35 -2.61 2.05; Zn 52: 0.77 -3.53 5.49; Zn 65: 2.72 -1.01 2.85", "atoms": [{"line": "O 1s of atom 135", "is": "a hydroxyl's O", "neighbours_(and_how_many_O_each_metal_has)": "Ga at 1.87 Å (4 O), In at 2.27 Å (5 O); H at 0.993 Å", "from_the_defect_Å": 0.99, "in_the_perfect_film": "Ga at 1.83 Å (4 O), Zn at 2.07 Å (5 O), In at 2.25 Å (6 O)", "moved_from_there_Å": 0.32, "initial-state_shift_in_r²SCAN_eV": 0.81, "of_which_the_change_from_the_perfect_film_eV": 1.14, "shift_with_the_hole_eV": {"r²SCAN": 1.29, "LAK": 1.42, "HSE06": 1.32}}, {"line": "In 3d of atom 12", "is": "the nearest metal to an H on metal", "neighbours": "O at 2.13, 2.19, 2.20, 2.20 and 2.27 Å; H at 1.94 Å; nearest metal Zn at 3.15 Å", "from_the_defect_Å": 1.94, "in_the_perfect_film": "O at 2.11, 2.11, 2.17, 2.20, 2.21 and 2.28 Å; nearest metal Zn at 3.13 Å", "moved_from_there_Å": 0.03, "initial-state_shift_in_r²SCAN_eV": 0.29, "of_which_the_change_from_the_perfect_film_eV": 0.42, "shift_with_the_hole_eV": {"r²SCAN": 0.1, "LAK": 0.12, "HSE06": 0.11}}], "other_atoms_within_4_Å": {"columns": "the atom (and its neighbours), its distance from the defect in Å, its initial-state shift in r²SCAN, and the change in that from the perfect film, in eV", "rows": ["O 163 (InZn2, was InZn3) 1.77 -0.39 -0.14", "In 4 (5 O and 1 H, was 6 O) 2.22 0.28 0.52", "Ga 32 (4 O) 2.32 0.44 0.12", "In 23 (5 O, was 6 O) 2.36 0.66 0.25", "O 76 (InGa2) 2.50 0.74 0.30", "Zn 61 (4 O) 2.52 -0.07 -0.19", "Ga 31 (4 O) 2.54 0.25 0.34", "O 152 (In3Zn) 2.72 -0.20 0.30", "O 165 (In2Zn2) 2.76 -0.28 0.28", "Zn 53 (4 O, was 5 O) 2.77 0.27 0.01", "O 105 (In3Zn) 2.80 0.43 0.30", "O 97 (GaZn2) 2.84 -0.30 -0.02", "O 77 (GaZn3) 2.89 0.27 -0.19", "O 117 (Ga2Zn) 2.91 0.10 -0.41", "O 155 (InGa2Zn) 2.94 0.24 -0.23", "Zn 66 (5 O) 2.98 0.00 -0.07", "O 98 (InZn3) 3.01 0.01 -0.01", "O 154 (InGa2) 3.12 0.33 0.08", "O 142 (In2GaZn) 3.15 0.86 0.18", "In 16 (5 O) 3.18 -0.17 -0.17", "Ga 47 (4 O) 3.35 -0.04 -0.12", "O 146 (In3Ga) 3.35 0.55 0.09", "O 85 (InGaZn2) 3.43 0.35 0.32", "O 72 (GaZn3) 3.55 0.34 0.17", "O 119 (InGaZn) 3.59 -0.03 0.22", "O 81 (InZn3) 3.66 0.13 0.02", "Zn 58 (5 O) 3.69 0.11 0.19", "Zn 70 (4 O) 3.71 -0.07 0.08", "Ga 33 (4 O) 3.71 -0.16 -0.10", "Zn 68 (4 O) 3.76 -0.16 -0.08", "O 122 (In2Zn2) 3.80 -0.10 -0.01", "Zn 52 (4 O) 3.83 0.14 0.04", "Zn 65 (4 O) 3.83 0.70 -0.04"]}, "initial-state_shifts_in_r²SCAN_of_the_cell's_94_O_other_than_a_hydroxyl's": {"mean_change_from_the_perfect_film_of_the_18_within_4_Å_eV": 0.07, "greatest_eV": {"here": 0.86, "at_the_same_sites_in_the_perfect_film": 0.68}, "number_over_+0.8_eV": {"here": 1, "at_the_same_sites_in_the_perfect_film": 0}}, "rough_addition_to_the_shifts_beside_the_defect_if_it_were_alone,_with_no_background_or_free_carriers,_as_a_point_charge_in_the_film's_calculated_static_permittivity_eV": 0.4, "mean_seconds_for_one_hole_on_16_vCPUs,_with_the_last_two_starting_from_r²SCAN's_orbitals": {"the start in PBEsol": 287, "r²SCAN": 482, "LAK": 548, "HSE06": 2990}, "run_times": ["r²SCAN ground state, with core levels and field gradients, in VASP, 2 runs (168 to 169 atoms): 502 to 801 s each on 16 vCPUs (AMD EPYC, Intel Xeon).", "single points with a core hole in r²SCAN, then LAK, then HSE06, in VASP, 2 runs (169 atoms): 3,089 to 5,529 s each on 16 vCPUs (AMD EPYC, Intel Xeon).", "LAK ground state, with core levels and field gradients, in VASP (169 atoms): 1,050 s on 16 vCPUs (Intel Xeon).", "HSE06 ground state, with core levels and field gradients, in VASP (169 atoms): 3,866 s on 16 vCPUs (AMD EPYC)."]}